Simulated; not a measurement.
{"formula": "SrAg2F11", "space_group": "I4/mcm", "property": "refractive index and optical absorption", "method": {"name": "r²SCAN by independent particles, moved to HSE06's gap, without excitons, local fields, phonons or spin–orbit coupling", "program": "dft", "known_error": "We have no test on magnets, and in our tests on 54 other crystals with direct gaps over 1.2 eV, it missed the refractive index measured below the gap by 3% on average."}, "notes": ["The onsets share the error of HSE06's gap. We have no test on such magnets, and in our tests on 44 magnetic insulators of 3d metals HSE06 missed the measured gap by 0.7 eV on average.", "Coordinates of k are in the reciprocal axes of the conventional cell.", "The remaining notes are on the crystal's structure and ground state.", "Where the moments lie on non-metals, the gap in r²SCAN can be far narrower than a hybrid functional's.", "r²SCAN can choose the wrong magnetic order, or give one to a crystal that really has none."], "caution": "Some of these results are doubtful; see the notes after them.", "values": {"refractive_index_at_long_wavelengths": 2.27, "electronic_permittivity": 5.21, "refractive_index_at_589_nm": 2.16, "refractive_index_at_589_nm_by_polarisation": {"across c": 2.24, "along c": 2.01}, "birefringence_at_long_wavelengths": 0.542, "birefringence_at_589_nm": 0.23, "abbe_number": null, "onset_of_direct_absorption_at_1_per_μm_eV": 1.8, "onset_above_band_gap_eV": 0.02, "onset_of_direct_absorption_at_10_per_μm_eV": 1.86, "direct_absorption_at_589_nm_per_μm": 43, "efficiency_of_an_ideal_solar_cell_0.5_μm_thick_by_direct_absorption_percent": 25.8}, "structure": {"cell": {"a": 9.076, "c": 10.509}, "sites": [["Ag", "8h", 0.1614, 0.6614, 0], ["Sr", "4a", 0, 0, 0.25], ["F", "4d", 0, 0.5, 0], ["F", "8h", 0.3122, 0.8122, 0], ["F", "32m", 0.0598, 0.2314, 0.3709]], "relaxed_in": "r²SCAN", "starting_structure": "a calculated one from the Alexandria database"}, "ground_state": {"method": "r²SCAN", "program": "dft", "energy_above_hull_meV_per_atom": 37, "magnetic_order": "antiferromagnetic"}, "notes_on_the_results": {"notes": ["Every transition is moved up by 0.93 eV, which makes the least direct gap 1.79 eV, as in HSE06. That is also its band gap.", "The transition across r²SCAN's least direct gap, at a point near k = (0.74, 0.26, 0.02), is forbidden or nearly so: its Kane energy 2|p|²/m is under 0.01 eV. No transition at that point up to 3.0 eV higher has a mean Kane energy of 1 eV. But absorption is strong just above that gap, so the transition across the least direct gap doesn't describe the edge.", "The polarisations' onsets lie close together: their spread, from where one reaches 1 per μm to where all do, is 0.04 eV.", "Up to 9 eV, the mean ε₂, smoothed by 0.1 eV, has 5 peaks, of which the lowest in energy and the most prominent are 13 at 2.0 eV, 4.2 at 3.1 eV, 2.9 at 4.0 eV and 9.7 at 5.4 eV.", "Light of 589 nm lies above the direct gap, so the index there is the real part of a complex one, which we haven't tested and which can change fast with the wavelength. The mean index doesn't rise from 656 nm to 486, where it is 4.69 and 1.76, so it has no Abbe number.", "The mean indices, the absorption, its onsets and the efficiency are from n and k averaged over the three principal polarisations, whose permittivities are the eigenvalues of the complex tensor. The electronic permittivity is the mean of those eigenvalues in the static limit, and so needn't be the mean index squared. At 589 nm the three polarisations have indices of 2.01, 2.24 and 2.24, and coefficients 4πk/λ of 1.0, 64 and 64 per μm. Where the polarisations differ much, a real film or powder can be far from their mean, depending on its grains' size and orientation. Strong transitions at lower photon energies push at least one polarisation's ε₁ near or below zero there. Local fields and those transitions' lifetimes would move and weaken that resonance, so the values at this wavelength are only rough.", "Sunlight (AM1.5G) offers 20.0 mA/cm² above the band gap of 1.79 eV, of which a film 500 nm thick on a mirror, with no reflection at its front, absorbs 18.8. With only the radiative loss of a perfect absorber with that gap, a film's efficiency would be 25.8%. That is as uncertain as the absorption near the edge.", "At photon energies where a polarisation has a negative ε₁ and an ε₂ under 0.05, it reflects light and hardly absorbs it, so its k counts as zero in the absorption, the onsets and the efficiency.", "The shift exceeds the gap that it corrects, so the strength of the absorption near the edge is uncertain. Where that absorption is strong, the index is uncertain too, even at long wavelengths. In a magnet one shift for all transitions is crude, and those within an ion's own shell, which colour many such crystals, are missing."]}, "run_times": {"this_property": ["HSE06 single point with band energies (28 atoms, 16 k-points, bands at 5 k-points, spin-polarised): 75 s on 16 vCPUs (AMD EPYC).", "r²SCAN single point with independent-particle optics (28 atoms, 5×5×5 k-mesh, 225 bands, k·p interpolation between the k-points, spin-polarised): 78 s on 16 vCPUs (AMD EPYC).", "r²SCAN single point with independent-particle optics (28 atoms, 5×5×5 k-mesh, 1 k-point for the optics, 47 empty bands, spin-polarised): 56 s on 16 vCPUs (AMD EPYC).", "Together these used 56 vCPU-minutes."]}}